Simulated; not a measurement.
{"formula": "Zn2Cr2O7", "space_group": "C2/c", "property": "relaxed structure and formation energy", "method": {"name": "r²SCAN+U (U = 1 eV on Cr)", "program": "dft", "known_error": "On oxides and halides with a U in our tests, it missed measured formation enthalpies by 0.03 eV per atom and volumes by 1% on average. Its competing phases and elements may have used any of our builds. Put on one zero, their energies agreed within 0.13 meV per atom in nine of ten, but about one magnetic run in fifty ended in another state."}, "notes": ["A learned potential took the relaxation's first steps, and DFT finished it. No distortion of lower symmetry was looked for, except any that an order of spins or orbitals brings, so the crystal may be unstable against one.", "The hull is built from a list of measured and predicted phases of these elements, in the same method. Most of those were relaxed by a learned potential and then loosely by DFT, which in a few left the potential's cell as it was.", "The energies of the metals with a U, and of O₂, F₂ and Cl₂, each have a shift that is fitted to measured formation enthalpies.", "A label such as O1 counts that element's sites, in the structure's order.", "The formation energy is relative to hcp Zn, Cr's fitted energy and O₂'s fitted energy.", "Our list of phases has no other structure of this formula, so none was compared.", "r²SCAN+U can choose the wrong magnetic order, or give one to a crystal that really has none."], "caution": "Some of these results are doubtful; see the notes after them.", "structure": {"cell": {"a": 7.151, "b": 8.328, "c": 9.899, "beta": 109.38}, "sites": [["Zn", "8f", 0.044, 0.1786, 0.484], ["Cr", "8f", 0.2079, 0.5026, 0.7041], ["O", "4e", 0, 0.5419, 0.25], ["O", "8f", 0.0989, 0.0143, 0.6382], ["O", "8f", 0.1669, 0.3311, 0.1091], ["O", "8f", 0.2382, 0.3431, 0.6049]], "relaxed_in": "r²SCAN+U (U = 1 eV on Cr)", "before_relaxation": {"source": "a calculated one from the Alexandria database", "space_group": "C2/c", "cell": {"a": 7.57, "b": 8.409, "c": 10.154, "beta": 110.37}, "sites": [["Zn", "8f", 0.0558, 0.1768, 0.4809], ["Cr", "8f", 0.1963, 0.492, 0.7101], ["O", "4e", 0, 0.5833, 0.25], ["O", "8f", 0.1135, 0.006, 0.6338], ["O", "8f", 0.137, 0.3421, 0.1158], ["O", "8f", 0.239, 0.3423, 0.6053]]}}, "values": {"formation_energy_eV_per_atom": -1.712, "energy_above_hull_meV_per_atom": 108, "band_gap_eV": 0.0, "states_at_fermi_level_per_eV_per_atom": 0.04, "unenhanced_sommerfeld_coefficient_mJ_per_K2_per_mol_of_atoms": 0.1, "density_g_per_cm3": 4.14, "volume_Å3_per_atom": 12.64, "magnetic_order": "ferromagnetic", "kind_of_order_is_decided_in_this_method": true, "net_moment_μB_per_formula_unit": 2.0, "dimensions_of_bonding": 3, "is_polar": false, "nearest_neighbours_Å": {"Cr–O": 1.64, "Zn–O": 1.95}, "neighbours": {"Zn": "5 O at 1.95 to 2.07 Å [ZnO₅ trigonal bipyramid]", "Cr": "4 O (1 at 1.64, 2 at 1.71 and 1 at 1.73 Å) [CrO₄ tetrahedron, angles 106 to 114°]", "O1": "2 Cr at 1.73 Å (155° apart)", "O2": "1 Cr at 1.71 Å and 2 Zn at 1.99 and 2.07 Å", "O3": "1 Cr at 1.64 Å and 1 Zn at 1.95 Å (Cr–O–Zn 141°)", "O4": "1 Cr at 1.71 Å and 2 Zn at 2.03 Å"}, "shortest_distances_of_other_pairs_Å": {"Zn–Zn": 3.08, "Zn–Cr": 3.33, "Cr–Cr": 3.38}, "lowest_mixture_of_other_formulas": [{"formula": "ZnCrO4", "space_group": "Cmcm", "share_of_atoms": 0.727, "formation_energy_eV_per_atom": -1.701, "structure_is_from": "the Materials Project"}, {"formula": "ZnCr2O4", "space_group": "Fd-3m", "share_of_atoms": 0.212, "formation_energy_eV_per_atom": -2.261, "structure_is_from": "the Materials Project"}, {"formula": "ZnO", "space_group": "P6_3mc", "share_of_atoms": 0.061, "formation_energy_eV_per_atom": -1.71, "structure_is_from": "the Materials Project"}], "energy_above_that_mixture_meV_per_atom": 108}, "notes_on_the_results": {"notes": ["The states at the Fermi level are averaged over about 0.1 eV. Its bands overlap so little that this average may be what gives it most of them, so they and the Sommerfeld coefficient are only rough.", "Through its 5 O, Zn shares edges with 2 Zn, and corners with 5 Cr. Through its 4 O, Cr shares corners with 5 Zn and 1 Cr (Cr–O–Cr 155°).", "Occupations of the d shells' natural orbitals, out of 1 for each spin, with U = 1 eV on Cr: Cr, majority 0.84, 0.61, 0.43, 0.42, 0.36 and minority 0.37 × 2, 0.33, 0.29, 0.25.", "The electrons with a U may settle in several states, and this is the lowest that a search found in this cell.", "It has no gap, as the valence and conduction bands overlap, by at least 0.03 eV.", "The crystal comes out as a metal with its U, which suits insulators: a U favours moments, and an order of charges or orbitals that would open a gap can be missed."]}, "run_times": {"relaxation_and_ground_state": ["The learned potential PET-OMat, first guess at the structure, which DFT may not use (22 atoms): 10 s on 4 vCPUs (Intel Xeon).", "r²SCAN+U single point, 9 runs (22 atoms, spin-polarised): from 14 s (24 k-points, light settings) to 27 s (30 k-points) on 4 vCPUs (AMD EPYC), summing to 3.1 min.", "r²SCAN+U single point, 22 runs: from 7 s (22 atoms, 96 k-points, light settings) to 1.8 min (44 atoms, 162 k-points, spin-polarised) on 16 vCPUs (AMD EPYC), summing to 11 min.", "r²SCAN+U search for the lowest filling of the orbitals, 2 runs (22 atoms, 9 k-points, spin-polarised, light settings): 13 to 69 s each on 4 vCPUs (AMD EPYC).", "r²SCAN+U relaxation, 5 runs (spin-polarised): from 30 s (22 atoms, 144 k-points, 2 steps) to 77 s (44 atoms, 36 k-points, 9 steps) on 16 vCPUs (AMD EPYC), summing to 4.3 min.", "r²SCAN+U single point with band energies, 4 runs (22 atoms, 324 k-points, spin-polarised): from 40 s (bands at 31 k-points) to 66 s (bands at 222 k-points) on 16 vCPUs (AMD EPYC), summing to 3.2 min.", "Together these used 5.2 vCPU-hours."]}}